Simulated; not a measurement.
{"formula": "Th2Zn2In", "space_group": "Cmmm", "property": "orbital make-up of the electronic states", "method": {"name": "r²SCAN, with Löwdin's projections of the states", "program": "our DFT code", "known_error": "In our tests on 61 crystals, our DFT code and VASP agreed within 0.05 eV on a centre and 1 point on a share nine times in ten, but another choice of orbitals often changes a share by 10 to 60% of itself, and typically moves a centre by 0.1 eV, or by 0.3 for an early metal's d and 0.7 for a metal's p."}, "notes": ["Our DFT code projects the states on free atoms' orbitals, made orthogonal by Löwdin's method, and our own script averages over energy, so counts and shares are approximate.", "A shell's centre is the mean energy of the middle 80% of its filled states, over all its element's atoms, and its marks are the means around their 10% and 90% points. Its count includes its share of the bonds, so a formally empty shell has one too.", "In our tests against measurement (in arXiv:1505.05245 and arXiv:2007.11150), r²SCAN put the d states of Zn and Cd 1.6 to 3.2 eV too high.", "Energies are from the Fermi level, and states are counted down to −12 eV, or −17 for Th 6d, Zn 3d, In 5s and In 5p. A shell may have gaps between its marks, so its centre is a mean and needn't be a level. Weight in a distant band can pull a mark far out, and the centre too.", "Densities of states are of both spins, and are converged to about 5%, except beside narrow peaks and in dips. Those at the Fermi level are averaged over about 0.1 eV, so beside a steep edge they take in its tail.", "The rest of the states lies in shells that aren't named, such as most elements' outer s, or in no orbital, as between the atoms. Most metals' empty p shells aren't projected on, so their neighbours' counts and shares take in part of that weight.", "The d shell of Th is wide enough to take in part of the neighbours' states, so its weight in the filled states and at the Fermi level can be too high.", "The f shell of Th is empty in the free atom, so its count is mixed in from other states, and its weight in the filled states and at the Fermi level depends much on the projection.", "These states are calculated without spin–orbit coupling, which would split In 5p, Th 5f and Th 6d."], "structure": {"cell": {"a": 4.545, "b": 14.434, "c": 3.701}, "sites": [["Th", "4i", 0, 0.1263, 0], ["Zn", "4j", 0, 0.2981, 0.5], ["In", "2c", 0.5, 0, 0.5]], "relaxed_in": "r²SCAN", "starting_structure": "a calculated one from the Alexandria database"}, "values": {"filled_shells": {"Th 6d": {"electrons_per_atom": 3.3, "centre_eV": -1.8, "lower_mark_eV": -5.4, "upper_mark_eV": -0.3}, "Th 5f": {"electrons_per_atom": 0.4, "centre_eV": -1.15, "lower_mark_eV": -4.4, "upper_mark_eV": -0.2}, "Zn 3d": {"electrons_per_atom": 9.9, "centre_eV": -7.31, "lower_mark_eV": -7.6, "upper_mark_eV": -7.0}, "In 5s": {"electrons_per_atom": 1.2, "centre_eV": -5.43, "lower_mark_eV": -7.2, "upper_mark_eV": -2.5}, "In 5p": {"electrons_per_atom": 2.2, "centre_eV": -1.79, "lower_mark_eV": -4.8, "upper_mark_eV": -0.4}}, "states_at_the_fermi_level_per_eV_per_atom": 0.65, "mean_states_per_eV_per_atom_in_ranges_from_the_fermi_level": {"−1.5 to 0 eV": 0.83, "−0.3 to 0 eV": 0.83, "0 to 0.3 eV": 0.44, "0 to 1.5 eV": 0.79}, "shares_at_the_fermi_level_percent": {"Th 6d": 57, "Th 5f": 14, "In 5p": 14, "Zn 3d": 1, "the rest": 13}, "states_at_the_fermi_level_per_eV_per_atom_of_its_element": {"Th 6d": 0.93, "Th 5f": 0.23, "Zn 3d": 0.017, "In 5s": 0.016, "In 5p": 0.46}}, "ground_state": {"method": "r²SCAN", "program": "our DFT code", "energy_above_hull_meV_per_atom": 0, "magnetic_order": "none"}, "notes_on_the_results": {"notes": ["Within 1.5 eV of the Fermi level the density of states, per eV and atom and averaged over about 0.1 eV, is highest (1.60) at +1.45 eV. Within 1.5 eV of the Fermi level it is lowest (0.28) at +0.30 eV."]}, "run_times": {"this_property": ["Our DFT code, r²SCAN single point with density of states (5 atoms, 640 k-points, 4,050-point k-mesh for the density of states): 25 s on 16 vCPUs (Intel Xeon)."]}}